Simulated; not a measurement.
{"formula": "Mg2Ir2Zn", "space_group": "Immm", "property": "magnetic moments under pressure", "method": {"name": "r²SCAN, from cells of slightly less and more volume with the shape and atoms relaxed, at 0 K", "program": "dft", "known_error": "In our tests of r²SCAN on three strongly magnetic metals, the net moment's fall with pressure was within 12% of the measured one in two of them, but three times too small in YFe₂, and in 29 crystals whose d ln m/d ln V was 1 or more, another meta-GGA found no magnetic order in half, and typically differed by a factor of two in the rest."}, "notes": ["The values leave out spin–orbit coupling."], "caution": "The crystal's structure or ground state is in some doubt; see the notes after the results.", "values": {"log_moment_slope_with_log_volume": 1.28, "hydrostatic_bulk_modulus_GPa": 114}, "structure": {"cell": {"a": 4.115, "b": 5.3, "c": 7.748}, "sites": [["Mg", "4i", 0, 0, 0.3036], ["Ir", "4g", 0, 0.2674, 0], ["Zn", "2b", 0, 0.5, 0.5]], "relaxed_in": "r²SCAN", "starting_structure": "a calculated one from the Alexandria database"}, "ground_state": {"method": "r²SCAN", "program": "dft", "energy_above_hull_meV_per_atom": 75, "magnetic_order": "antiferromagnetic", "kind_of_order_is_decided_in_this_method": false}, "notes_on_the_results": {"notes": ["With 2% less and more volume (steps of 0.02 in ln V), and the shape and atoms relaxed, in the same magnetic order, the pressure changes by +2.38 and −2.19 GPa, which is a bulk modulus of 114 GPa. Each 1% of volume changes a by 0.32%, b by 0.06% and c by 0.62%.", "The integral of the spin density's size, which is 0.14 μB per atom, changes by −2.75% when squeezed and by +2.35% when stretched, so d ln m/d ln V is 1.28.", "The remaining notes are on the crystal's structure and ground state.", "The magnetic order is undecided, since the lowest states are too close to rank with confidence. DFT often gives a metal weak moments that the real one lacks, so this one's may not be real.", "The moments vanish in a run with spin–orbit coupling, so the magnetic order that is given may exist only without it."]}, "run_times": {"this_property": ["r²SCAN relaxation in a fixed cell, 6 runs (10 atoms, 504 k-points, spin-polarised): from 37 s (2 steps) to 2.0 min (3 steps) on 16 vCPUs (Intel Xeon), summing to 5.5 min."]}}